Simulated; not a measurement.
{"formula": "CaYPdPt", "space_group": "Amm2", "property": "relaxed structure and formation energy", "method": {"name": "r²SCAN", "program": "our DFT code", "known_error": "On alloys and other crystals with few anions or none in our tests, it missed measured formation enthalpies by 0.05 eV per atom and volumes by 1.5% on average. Its competing phases and elements may have used any of our builds. Put on one zero, their energies agreed within 0.13 meV per atom in nine of ten, but about one magnetic run in fifty ended in another state."}, "notes": ["A learned potential took the relaxation's first steps, and DFT finished it. No distortion of lower symmetry was looked for, except any that an order of spins or orbitals brings, so the crystal may be unstable against one.", "The values with spin–orbit coupling rest on a further run, with no atom moved. All the others leave it out. In our tests on six compounds, our DFT code and VASP differed by 0.01 eV per atom on average in the coupling's effect on the formation energy.", "The hull is built from a list of measured and predicted phases of these elements, in the same method. Most of those were relaxed by a learned potential and then loosely by DFT, which in a few left the potential's cell as it was.", "In our tests the cohesive energies of 22 transition metals missed by 0.4 eV per atom on average, and a compound carries its elements' errors in proportion.", "The states at the Fermi level are averaged over about 0.1 eV.", "Our list of phases has no other structure of this formula, so none was compared."], "structure": {"cell": {"a": 4.338, "b": 3.847, "c": 10.79}, "sites": [["Ca", "2a", 0, 0, 0], ["Y", "2b", 0.5, 0, 0.2791], ["Pd", "2b", 0.5, 0, 0.5612], ["Pt", "2a", 0, 0, 0.7256]], "relaxed_in": "r²SCAN", "before_relaxation": {"source": "a calculated one from the Alexandria database", "space_group": "Amm2", "cell": {"a": 4.375, "b": 3.864, "c": 10.838}, "sites": [["Ca", "2a", 0, 0, 0], ["Y", "2b", 0.5, 0, 0.2792], ["Pd", "2b", 0.5, 0, 0.5609], ["Pt", "2a", 0, 0, 0.7266]]}}, "values": {"formation_energy_eV_per_atom": -0.991, "energy_above_hull_meV_per_atom": 20, "cohesive_energy_eV_per_atom": 4.99, "band_gap_eV": 0.0, "states_at_fermi_level_per_eV_per_atom": 0.42, "unenhanced_sommerfeld_coefficient_mJ_per_K2_per_mol_of_atoms": 0.99, "density_g_per_cm3": 7.94, "volume_Å3_per_atom": 22.51, "magnetic_order": "none", "formation_energy_with_spin_orbit_eV_per_atom": -0.965, "band_gap_with_spin_orbit_eV": 0.0, "states_at_fermi_level_with_spin_orbit_per_eV_per_atom": 0.43, "dimensions_of_bonding": 3, "is_polar": true, "nearest_neighbours_Å": {"Pd–Pt": 2.8, "Ca–Pt": 2.96, "Y–Pt": 2.96}, "neighbours": {"Ca": "3 Pt (1 at 2.96 and 2 at 3.10 Å), 4 Pd at 2.97 Å and 6 Y (2 at 3.71 and 4 at 3.75 Å)", "Y": "4 Pt at 2.96 Å, 3 Pd at 3.04 Å and 6 Ca (2 at 3.71 and 4 at 3.75 Å)", "Pd": "2 Pt at 2.80 Å, 4 Ca at 2.97 Å and 3 Y at 3.04 Å", "Pt": "2 Pd at 2.80 Å, 4 Y at 2.96 Å and 3 Ca (1 at 2.96 and 2 at 3.10 Å)"}, "shortest_distances_of_other_pairs_Å": {"Ca–Ca": 3.85, "Y–Y": 3.85, "Pd–Pd": 3.85, "Pt–Pt": 3.85}, "lowest_mixture_of_other_formulas": [{"formula": "CaPd", "space_group": "Cmcm", "share_of_atoms": 0.5, "formation_energy_eV_per_atom": -0.67, "structure_is_by_analogy": true}, {"formula": "YPt", "space_group": "Pnma", "share_of_atoms": 0.5, "formation_energy_eV_per_atom": -1.351, "structure_is_from": "the Materials Project"}], "energy_above_that_mixture_meV_per_atom": 20}, "notes_on_the_results": {"notes": ["The formation energy is relative to fcc Ca, hcp Y (ferromagnetic in r²SCAN, unlike the real metal; the moments lower that metal by about 40 meV per Y atom), fcc Pd (ferromagnetic in r²SCAN, unlike the real metal; the moments lower that metal by about 10 meV per Pd atom) and fcc Pt.", "No lower state came from starting with parallel or opposed spins."]}, "run_times": {"relaxation_and_ground_state": ["The learned potential PET-MAD, first guess at the structure, which DFT may not use (4 atoms): 20 s on 4 vCPUs (AMD EPYC).", "Our DFT code, r²SCAN single point, 10 runs: from 9 s (4 atoms, 420 k-points, light settings) to 37 s (8 atoms, 192 k-points, spin-polarised, light settings) on 4 vCPUs (AMD EPYC), summing to 3.1 min.", "Our DFT code, r²SCAN relaxation (4 atoms, 420 k-points, 6 steps): 23 s on 4 vCPUs (AMD EPYC).", "Our DFT code, r²SCAN relaxation (4 atoms, 2,352 k-points, 4 steps): 23 s on 16 vCPUs (AMD EPYC).", "Our DFT code, r²SCAN single point with band energies (4 atoms, 480 k-points, bands at 369 k-points): 22 s on 4 vCPUs (AMD EPYC).", "Our DFT code, r²SCAN single point with density of states (4 atoms, 1,755 k-points): 39 s on 4 vCPUs (AMD EPYC).", "Our DFT code, r²SCAN+SOC single point with density of states (4 atoms, 1,755 k-points): 27 s on 16 vCPUs (AMD EPYC).", "Together these used 33 vCPU-minutes."]}}